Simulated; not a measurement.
{"formula": "SrFe12O19", "space_group": "P6_3/mmc", "property": "the electronic and static permittivities, Born charges and optical vibrations at Γ", "method": {"name": "the dielectric response, starting from the crystal as relaxed in r²SCANh", "program": "our DFT code", "run_in": "r²SCAN, with HSE06's ε∞", "as_run": ["A magnet's response isn't set up here in r²SCANh, so the crystal was relaxed again in r²SCAN. Its cell is then 0.1% smaller, and its gap on the k-mesh is 0.85 eV."], "in_general": "Perturbation theory gives the electronic permittivity and, except in most magnets, the Born charges. Where it can't take the ground state's functional, another stands in. Harmonic vibrations give the ions' part. Against measurements, r²SCAN's electronic permittivity was typically 5% off (HSE06's 2%), at worst 31% high or 66% low, and the top frequency 3%. Across 120 crystals, r²SCAN's static permittivity was typically 4% off below 20, and 21% above. Our DFT code gives the electrons' response and force constants. A repeat uses VASP. Our own scripts take slopes where runs give only forces or Berry phases, impose symmetry and sum rules, find the modes, and apply Gonze and Lee's formulas.", "caveats": ["Our DFT code calculated the vibrations at Γ and the Born charges in r²SCAN, from the forces and the Berry phases with atoms moved, for the relaxed crystal, in its magnetic order. Perturbation theory here doesn't take that functional with spin, so the electronic permittivity is HSE06's, on the same structure. In our tests HSE06's electronic permittivity was 5% below the measured one in MnO, and 7 to 25% below PBEsol+U's in four oxides."]}, "notes": ["Our DFT code calculated the vibrations at Γ and the Born charges in r²SCAN, from the forces and the Berry phases with atoms moved, for the relaxed crystal, in its magnetic order. Perturbation theory here doesn't take that functional with spin, so the electronic permittivity is HSE06's, on the same structure. In our tests HSE06's electronic permittivity was 5% below the measured one in MnO, and 7 to 25% below PBEsol+U's in four oxides."], "structure": {"cell": {"a": 5.865, "c": 22.954}, "sites": [["Sr", "2c", "1/3", "2/3", 0.25], ["Fe", "2a", 0, 0, 0], ["Fe", "2b", 0, 0, 0.25], ["Fe", "4f", "1/3", "2/3", 0.527], ["Fe", "4f", "1/3", "2/3", 0.6909], ["Fe", "12k", 0.1689, 0.3378, 0.1092], ["O", "4e", 0, 0, 0.1518], ["O", "4f", "1/3", "2/3", 0.0552], ["O", "6h", 0.8183, 0.6366, 0.25], ["O", "12k", 0.1572, 0.3144, 0.5524], ["O", "12k", 0.4961, 0.9922, 0.1512]], "relaxed_in": "r²SCANh", "starting_structure": "a measured one from the Crystallography Open Database"}, "values": {"electronic_permittivity": "5.56 (in HSE06, on the structure from r²SCAN)", "static_permittivity": 26.6, "refractive_index": "2.357 (in HSE06, on the structure from r²SCAN)", "birefringence": "0.134 (in HSE06, on the structure from r²SCAN)", "lowest_optical_vibration_at_Γ_in_cm⁻¹": "47 (in r²SCAN)", "highest_vibration_at_Γ_without_the_longitudinal_shift_in_cm⁻¹": "700 (in r²SCAN)", "highest_vibration_at_Γ_with_the_longitudinal_shift_in_cm⁻¹": 732}, "notes_on_the_results": {"notes": ["A magnet's response isn't set up here in r²SCANh, so the crystal was relaxed again in r²SCAN. Its cell is then 0.1% smaller, and its gap on the k-mesh is 0.85 eV.", "Electronic permittivity ε∞, with the ions held: 5.76 in the plane of a and b and 5.14 along c, with a mean of 5.56. Well below the gap and above the vibrations, the mean gives a refractive index of 2.357, and the birefringence is 0.134, with the lower index for a field along c.", "Born charges in e, as means over directions, with their range over an element's sites: Sr +2.68, Fe +3.17 to +4.81, O −2.87 to −2.28.", "Static permittivity, with the ions free and the cell held: 24.1 in the plane of a and b and 31.6 along c, with a mean of 26.6. Of the 21.1 that the ions add to the mean, 3.16 comes from the vibration at 268 cm⁻¹ (kinetic energy 84% O and 16% Fe), 2.98 from that at 57 cm⁻¹ (81% Fe and 17% Sr) and 2.53 from that at 69 cm⁻¹ (86% Sr). The polar vibrations' mean frequency, weighted by what each adds and taken over inverse squares, is 110 cm⁻¹.", "Optical vibrations at Γ, without the longitudinal shift, run from 47 to 700 cm⁻¹, and number 189. The lowest one's kinetic energy is 70% Fe and 30% O, and the highest one's 99% O. With the field that a long polar wave brings, the highest frequency in any direction is 732 cm⁻¹, and that vibration's kinetic energy is 77% O and 23% Fe.", "For comparison, the crystal was relaxed again and calculated wholly in PBEsol, with a U of 3.5 eV on Fe. Its volume there is 0.8% larger. That gives a mean electronic permittivity of 7.79 and a static one of 29.6, with the lowest vibration at 44 cm⁻¹."]}, "run_times": {"this_calculation": ["Our DFT code, r²SCAN single point, 3 runs (64 atoms, spin-polarised): from 15 s (16 k-points) to 49 s (98 k-points) on 16 vCPUs (AMD EPYC), summing to 1.9 min.", "Our DFT code, r²SCAN relaxation (64 atoms, 50 k-points, spin-polarised, 5 steps): 65 s on 16 vCPUs (Intel Xeon).", "Our DFT code, r²SCAN single point with band energies, 3 runs (64 atoms, 98 k-points, spin-polarised): from 56 s (bands at 3 k-points) to 2.7 min (bands at 46 k-points) on 16 vCPUs, summing to 5.0 min.", "Our DFT code, r²SCAN finite-difference Γ-point phonons with their ground state (64 atoms, 54 k-points, spin-polarised): 2.5 h on 16 vCPUs (Intel Xeon).", "Our DFT code, r²SCAN single point with Berry-phase polarisation, 29 runs (64 atoms, 98 k-points, spin-polarised): 5.6 to 48 min each on 32 vCPUs, summing to 7.7 h.", "Our DFT code, HSE06 single point (64 atoms, 16 k-points, spin-polarised): 98 s on 16 vCPUs (AMD EPYC).", "Our DFT code, HSE06 DFPT permittivity and Born charges with their ground state (64 atoms, 16 k-points, spin-polarised): 12 h on 32 vCPUs (AMD EPYC).", "Our DFT code, PBEsol+U single point (64 atoms, 16 k-points, spin-polarised): 32 s on 4 vCPUs (AMD EPYC).", "Our DFT code, PBEsol+U single point (64 atoms, 98 k-points, spin-polarised): 61 s on 16 vCPUs (Intel Xeon).", "Our DFT code, PBEsol+U relaxation (64 atoms, 16 k-points, spin-polarised, 5 steps): 24 s on 16 vCPUs (AMD EPYC).", "Our DFT code, PBEsol+U single point with band energies, 3 runs (64 atoms, 98 k-points, spin-polarised): from 57 s (bands at 14 k-points) to 3.3 min (bands at 3 k-points) on 16 vCPUs (Intel Xeon), summing to 5.5 min.", "Our DFT code, PBEsol+U DFPT Γ-point phonons, permittivity and Born charges with their ground state (64 atoms, 54 k-points, 80-point k-mesh for the field's response in a reduced basis, spin-polarised): 2.0 h on 32 vCPUs (AMD EPYC).", "Together these used 733 vCPU-hours."]}}